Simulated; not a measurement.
{"formula": "Rb3P2Cl9", "space_group": "P-3m1", "property": "electric field gradients and quadrupole couplings", "method": {"name": "r²SCAN+rVV10", "program": "dft", "known_error": "In our tests on 74 crystals, 83 quadrupole couplings of various elements lay typically 10% from the measured ones, and within 25% four times in five, though small ones can be far off."}, "notes": ["The gradients are for atoms at rest. Vzz is the tensor's principal value of largest size. A coupling is the size of eQVzz/h, for the isotope's tabulated quadrupole moment Q (Stone, IAEA, INDC(NDS)-0833, 2021). A site's number counts its element's sites in the structure's order.", "The remaining notes are on the crystal's structure and ground state.", "The gap of a halide in r²SCAN+rVV10 is typically 25 to 35% too narrow, by our tests."], "structure": {"cell": {"a": 7.062, "c": 8.585}, "sites": [["Rb", "1a", 0, 0, 0], ["Rb", "2d", "1/3", "2/3", 0.3143], ["P", "2d", "1/3", "2/3", 0.8072], ["Cl", "3e", 0.5, 0, 0], ["Cl", "6i", 0.1799, 0.8201, 0.6671]], "relaxed_in": "r²SCAN+rVV10", "starting_structure": "a guess, made by putting other elements into a structure that a learned potential had relaxed, and scaling its cell"}, "values": {"sites": {"Rb1": {"Vzz_1e21_V_per_m2": 1.97, "asymmetry": 0.0, "isotope": "87Rb", "quadrupole_coupling_size_MHz": 6.37, "highest_NQR_line_MHz": 3.18}, "Rb2": {"Vzz_1e21_V_per_m2": -1.34, "asymmetry": 0.0, "isotope": "87Rb", "quadrupole_coupling_size_MHz": 4.33, "highest_NQR_line_MHz": 2.17}, "P": {"Vzz_1e21_V_per_m2": -2.94, "asymmetry": 0.0}, "Cl1": {"Vzz_1e21_V_per_m2": 14.3, "asymmetry": 0.03, "Vzz_axis": "towards a neighbouring P", "isotope": "35Cl", "quadrupole_coupling_size_MHz": 28.2, "highest_NQR_line_MHz": 14.1}, "Cl2": {"Vzz_1e21_V_per_m2": 20.4, "asymmetry": 0.02, "Vzz_axis": "towards a neighbouring P", "isotope": "35Cl", "quadrupole_coupling_size_MHz": 40.4, "highest_NQR_line_MHz": 20.2}}}, "ground_state": {"method": "r²SCAN+rVV10", "program": "dft", "energy_above_hull_meV_per_atom": 7, "magnetic_order": "none"}, "notes_on_the_results": {"notes": ["By Löwdin's projections, Cl1's p orbital along the axis of Vzz holds 1.64 electrons, and the two across it 1.95 each on average; Cl2's p orbital along the axis of Vzz holds 1.52 electrons, and the two across it 1.94 each on average. These counts move charge from anions to cations, so they compare only between sites with like neighbours, and to about 0.03 electron. In our tests such counts followed large changes of a gradient, but not always those of about 10%."]}, "run_times": {"this_property": ["r²SCAN+rVV10 single point with electric field gradients (14 atoms, 135 k-points): 20 s on 4 vCPUs (Intel Xeon).", "r²SCAN+rVV10 single point (14 atoms, 135 k-points): 28 s on 4 vCPUs (Intel Xeon).", "Together these used 3.2 vCPU-minutes."]}}